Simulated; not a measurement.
{"formula": "Cu2CdSiTe4", "space_group": "I-42m", "property": "barrier to an ion's migration", "of": {"ion": "Cu", "charge": 1, "mechanism": "vacancy", "path": "the easiest"}, "method": {"name": "r²SCAN+rVV10 in a supercell, on paths from nudged elastic bands in the learned potential PET-MAD", "program": "The DFT code, with UPET 0.3.1 and ASE 3.30 for the paths", "known_error": ""}, "notes": ["The barrier is the least energy, above the lowest form of one isolated vacancy, at which the hops that were found join into an endless path. The energy to make the vacancy, its binding to other defects, and zero-point motion are left out.", "The supercell has 64 atoms and repeats every 12.2 Å, with the crystal's lattice held. The vacancy is made by removing Cu⁺, against a uniform background charge, so no polaron goes with it.", "The potential's own figures, the neighbours at the saddle and the size corrections come from structures that the learned potential PET-MAD relaxed and DFT didn't. The potential was trained on r²SCAN, and has no notion of charge.", "Each energy has its own size correction, for the strain between the defect and its periodic copies, which the potential finds in a cell of 320 atoms.", "The search follows a limited number of forms and hops, and can miss a lower path.", "Fixed settings of the search for hops, unless a run says otherwise: BFGS relaxes the defect's forms to 0.015 eV/Å or for 150 steps, whichever comes first. Each hop is first relaxed halfway along, in up to 5 of the roomiest ways past the atoms in between. Only hops that may bear on a barrier, and a few more, get a band, by one of those ways. Another way gets one only if its middle lies below that band's top, so a lower way can be missed. A band starts with 5 to 9 images between its ends, and has springs of 1 eV/Å² and the improved tangent. FIRE moves it to 0.3 eV/Å or for 25 steps, and then, with its top image climbing and looser limits for the others, to 0.04 eV/Å or for 80 steps. A band that passes a resting place is split there. A top image that hasn't settled is then moved on its own, by BFGS. A hop is given up if its ends relax to other places, if over 0.12 eV/Å is left on its top image, or if an atom jumps over 2.2 Å between images. In a larger cell BFGS relaxes each form and saddle to 0.01 eV/Å or for 110 steps, with a saddle kept from moving along its unstable mode, or along its band if none is found. It counts as lost there if its fastest atom's distance to one of its 4 nearest neighbours changes by over 0.3 Å. Any band still running 120 minutes into the search is stopped, and so is any relaxation at 180 minutes.", "Fixed settings of the denser bands in PET-MAD: up to 12 hops that still have no saddle, and may decide the easiest path or the barrier that was asked for, get such bands from two starts, and keep the lower. Those have 7 to 35 images between their ends, whatever number the run has set, and springs of 5 eV/Å². FIRE moves them whole for up to 250 steps, and only then do their top images climb, by BFGS. They are given up 220 minutes into the search, and in this potential the search's other two limits on time are 180 minutes longer than usual.", "Fixed settings of DFT's correction of a hop: it takes up to 10 quasi-Newton steps, which start from the potential's force constants and move no atom over 0.2 Å. They end once the next is predicted to change the energy by under 0.02 eV, or 0.06 after the last that is allowed, and that change is added. A saddle whose first forces reach 0.15 eV/Å (rms) is also tested by a step off it, if any step is left.", "The values leave out spin–orbit coupling.", "The remaining notes are on the crystal's structure and ground state.", "r²SCAN+rVV10 puts Cu's and Ag's filled d levels too high, so such a compound's gap is typically 0.6 to 1.1 eV too narrow, and can close.", "With spin–orbit coupling a gap in r²SCAN+rVV10 is usually too narrow, so it needn't be nearer the real one than the gap without."], "caution": "Some of these results are doubtful; see the notes after them.", "values": {"barrier_eV": 0.82, "path_crosses_the_crystal": "along c", "hops_calculated_in_DFT": [{"between": "two Cu sites", "length_Å": 5.89, "direction": "along c", "saddle_above_the_lowest_form_eV": 0.82}], "neighbours_of_the_moving_ion": {"at_the_limiting_saddle": "3 Te at 2.51 to 2.87 Å and 1 Cd at 2.71 Å", "nearest_other_atom_there": "Si at 2.91 Å", "nearest_Te_there_had_they_not_moved": "2.40 to 3.01 Å", "nearest_Te_when_it_is_on_its_lattice_site": "4 at 2.56 Å"}, "size_correction_in_the_barrier_eV": -0.02, "by_the_learned_potential_alone": {"barrier_eV": 0.89, "energies_along_the_limiting_hop_without_size_correction_eV": [0.0, 0.2, 0.65, 0.91, 0.88, 0.8, 0.88, 0.91, 0.7, 0.28, 0.0], "limiting_hop_bows_by_Å": 1.0}}, "structure": {"cell": {"a": 6.116, "c": 11.785}, "sites": [["Cu", "4d", 0, 0.5, 0.25], ["Cd", "2a", 0, 0, 0], ["Si", "2b", 0, 0, 0.5], ["Te", "8i", 0.2299, 0.2299, 0.3652]], "relaxed_in": "r²SCAN+rVV10", "starting_structure": "a calculated one from the Materials Project"}, "ground_state": {"method": "r²SCAN+rVV10", "program": "dft", "energy_above_hull_meV_per_atom": 8, "magnetic_order": "none"}, "notes_on_the_results": {"notes": ["For the vacancy and the saddle, DFT's energy is that of a structure which the potential relaxed and DFT didn't, since DFT's forces on it were already small. The search tries no hop longer than 6.3 Å, and the 0.82 eV hop is nearly that long, so it may have missed a lower path.", "In the potential, and before any correction for the cell's size, the limiting hop has a resting place on the way, 0.11 eV below the saddle.", "On the potential's vacancy and saddle, r²SCAN+rVV10 found forces of 0.04 eV/Å (rms), for which the change from relaxing, under 0.02 eV, was only estimated.", "Of 3 candidate hops, the potential has a finished band for each. With no correction for the cell's size, it has the limiting hop's top at 0.91 eV. The lowest hops that this calculation left to the potential are one of 4.32 Å along ⟨110⟩, with its top at 1.12 eV; one of 6.12 Å along a, at 1.28 eV.", "Joining hops into one network in all three directions takes 1.00 eV, by a calculation that rests partly on structures which only the potential relaxed.", "In the supercell the potential has 0.91 eV for the saddle that limits its own easiest path, and on the same structures, with no atom moved, a second potential, PET-OMat, has 0.78 eV."]}, "run_times": {"this_property": ["The learned potential PET-MAD, relaxations and nudged elastic bands for a vacancy's hops, then single points of the smaller cell in PET-OMat (63 atoms, at least 3 paths, minima and saddles relaxed again with 319 atoms): 4.5 min on 16 vCPUs (AMD EPYC).", "The learned potential PET-MAD, finite-difference Hessian to precondition DFT's steps, 2 runs (63 atoms): 33 to 35 s each on 4 vCPUs (Intel Xeon).", "r²SCAN+rVV10 single point, 2 runs (63 atoms, 4 k-points, charged cell): 20 to 29 s each on 16 vCPUs (AMD EPYC).", "Together these used 89 vCPU-minutes."]}}